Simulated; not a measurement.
{"formula": "Hf2GaN", "space_group": "P6_3/mmc", "property": "orbital make-up of the electronic states", "method": {"name": "r²SCAN, with Löwdin's projections of the states", "program": "our DFT code", "known_error": "In our tests on 61 crystals, our DFT code and VASP agreed within 0.05 eV on a centre and 1 point on a share nine times in ten, but another choice of orbitals often changes a share by 10 to 60% of itself, and typically moves a centre by 0.1 eV, or by 0.3 for an early metal's d and 0.7 for a metal's p."}, "notes": ["Our DFT code projects the states on free atoms' orbitals, made orthogonal by Löwdin's method, and our own script averages over energy, so counts and shares are approximate.", "A shell's centre is the mean energy of the middle 80% of its filled states, over all its element's atoms, and its marks are the means around their 10% and 90% points. Its count includes its share of the bonds, so a formally empty shell has one too.", "What a shell has below the lowest energy that is counted, as in the 2s bands of N, O and F, is left out, so its count can be short.", "Energies are from the Fermi level, and states are counted down to −12 eV, or −17 for Ga 4s. A shell may have gaps between its marks, so its centre is a mean and needn't be a level. Weight in a distant band can pull a mark far out, and the centre too.", "Densities of states are of both spins, and are converged to about 5%, except beside narrow peaks and in dips. Those at the Fermi level are averaged over about 0.1 eV, so beside a steep edge they take in its tail.", "The rest of the states lies in shells that aren't named, such as most elements' outer s, or in no orbital, as between the atoms. Most metals' empty p shells aren't projected on, so their neighbours' counts and shares take in part of that weight.", "These states are calculated without spin–orbit coupling, which would split Hf 5d."], "values": {"filled_shells": {"Hf 5d": {"electrons_per_atom": 2.8, "centre_eV": -3.23, "lower_mark_eV": -6.8, "upper_mark_eV": -0.6}, "Ga 4s": {"electrons_per_atom": 1.1, "centre_eV": -6.55, "lower_mark_eV": -9.0, "upper_mark_eV": -3.7}, "Ga 4p": {"electrons_per_atom": 2.2, "centre_eV": -2.89, "lower_mark_eV": -7.1, "upper_mark_eV": -1.2}, "N 2p": {"electrons_per_atom": 4.0, "centre_eV": -5.93, "lower_mark_eV": -7.2, "upper_mark_eV": -4.6}}, "states_at_the_fermi_level_per_eV_per_atom": 0.29, "mean_states_per_eV_per_atom_in_ranges_from_the_fermi_level": {"−1.5 to 0 eV": 0.32, "−0.3 to 0 eV": 0.27, "0 to 0.3 eV": 0.31, "0 to 1.5 eV": 0.41}, "shares_at_the_fermi_level_percent": {"Hf 5d": 75, "Ga 4p": 15, "N 2p": 5, "Ga 4s": 1, "the rest": 4}, "states_at_the_fermi_level_per_eV_per_atom_of_its_element": {"Hf 5d": 0.43, "Ga 4s": 0.01, "Ga 4p": 0.17, "N 2p": 0.052}}, "structure": {"cell": {"a": 3.205, "c": 13.829}, "sites": [["Hf", "4f", "1/3", "2/3", 0.5914], ["Ga", "2c", "1/3", "2/3", 0.25], ["N", "2a", 0, 0, 0]], "relaxed_in": "r²SCAN", "starting_structure": "a calculated one, made by putting other elements into a structure from the Materials Project or the Crystallography Open Database and relaxing it with the learned potential PET-OMat"}, "ground_state": {"method": "r²SCAN", "program": "our DFT code", "energy_above_hull_meV_per_atom": 46, "magnetic_order": "none"}, "notes_on_the_results": {"notes": ["Within 1.5 eV of the Fermi level the density of states, per eV and atom and averaged over about 0.1 eV, is highest (0.52) at +1.15 eV. Within 1.5 eV of the Fermi level it is lowest (0.26) at −0.70 eV."]}, "run_times": {"this_property": ["Our DFT code, r²SCAN single point with density of states (8 atoms, 507 k-points, 2,880-point k-mesh for the density of states): 35 s on 4 vCPUs (AMD EPYC)."]}}